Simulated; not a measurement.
{"formula": "Ca2(Se2O5)(SeO3)", "space_group": "P-1", "property": "point defect", "of": {"defect": "Ca vacancy", "site": ["Ca", "2i", 0.258, 0.5442, 0.6525]}, "method": {"name": "HSE06 supercell at one k-point, with the atoms held where r²SCAN left them after a search in PBEsol, and corrected for its size", "program": "VASP 6.6.1, with our DFT code for the band gap and the permittivities, and pydefect 0.10.1 for the correction", "known_error": "This sort of defect wasn't checked systematically, but donors' levels deeper than 0.1 eV were 0.3 eV from measured ones on average, and anion vacancies' 0.5 eV; it binds localised holes less deeply than our study in r²SCAN, by up to 2 eV in the widest gaps."}, "notes": ["Only the nearest neighbours are listed, so longer bonds may be left out.", "The remaining notes are on the crystal's structure and ground state.", "The gap in r²SCAN is typically 20 to 30% too narrow, by our tests."], "caution": "Some of these results are doubtful; see the notes after them.", "values": {"host_band_gap_eV": 4.92, "stable_charges": null, "transition_levels": [{"charges": "+2/0", "above_valence_band_eV": null, "below_conduction_band_eV": null}, {"charges": "0/-2", "above_valence_band_eV": 1.75, "below_conduction_band_eV": 3.17}]}, "structure": {"cell": {"a": 5.521, "b": 8.255, "c": 8.725, "alpha": 92.8, "beta": 95.91, "gamma": 97.33}, "sites": [["Ca", "2i", 0.2079, 0.3392, 0.0381], ["Ca", "2i", 0.258, 0.5442, 0.6525], ["Se", "2i", 0.225, 0.1774, 0.4207], ["Se", "2i", 0.2734, 0.9435, 0.8177], ["Se", "2i", 0.3242, 0.6899, 0.2396], ["O", "2i", 0.0054, 0.0222, 0.3112], ["O", "2i", 0.0484, 0.3147, 0.4782], ["O", "2i", 0.0484, 0.5733, 0.1788], ["O", "2i", 0.1819, 0.7547, 0.8702], ["O", "2i", 0.2486, 0.0731, 0.9628], ["O", "2i", 0.3674, 0.2668, 0.2798], ["O", "2i", 0.4114, 0.6267, 0.4159], ["O", "2i", 0.4903, 0.4178, 0.86]], "relaxed_in": "r²SCAN", "starting_structure": "a calculated one from the Materials Project"}, "ground_state": {"method": "r²SCAN", "program": "our DFT code", "energy_above_hull_meV_per_atom": 0, "magnetic_order": "none"}, "notes_on_the_results": {"notes": ["Charges from +2 to −2 were calculated, in a supercell of 78 atoms whose images lie 10.5 Å apart. There, at one mean-value k-point, away from Γ, VASP relaxed 57 defect structures with PBEsol, and then, with r²SCAN, the best at each charge that the defect held. A relaxation stops, often at its first step in the second functional, once it is predicted to gain under 4 meV more in the first or 8 meV in the second, and that gain is counted. One that runs out of steps may have up to 50 meV left. The size correction (after Kumagai and Oba) uses a static permittivity of 6.0 to 11.7 by axis. Of two sites it is on the one that is lowest at a charge of −2, by 0.11 eV in PBEsol. Its other charges were started only there, and on another site its levels may differ.", "VASP then ran HSE06 on four of the defect's structures and on the perfect cell, with the atoms held. Those are the states that were stable in r²SCAN or might become so, and the hybrid hasn't tested any other charge. The valence-band top is the perfect cell's highest level, moved by r²SCAN's step from its k-point to the true top, and the gap of 4.9 eV is HSE06's by our DFT code.", "As the Fermi level rises through the gap, the defect's charge seems to go from +2 to 0, then −2. (+2/0) isn't settled: at a charge of +1, its electron might trap itself in so polar a crystal, and no distortion that would trap it was calculated. Whatever that state's energy, the charges +2 and 0 cross 0.39 eV above the valence-band top and 4.54 eV below the conduction-band bottom. The charge of 0 may not be stable at all, since the state at a charge of +1 may lie lower. (0/−2) lies 1.75 eV above the valence-band top and 3.17 eV below the conduction-band bottom. It takes more than one electron at once (negative U), and there the charge −1 lies 0.49 eV higher.", "Counting from the valence-band top, the study from r²SCAN's energies, in the same gap, has (+2/0) unsettled at 0.34 eV; (0/−1) unsettled at 1.28 eV; (−1/−2) at 2.00 eV. That study's energy at a charge of −1 isn't plain r²SCAN's, whose self-interaction tends to spread a carrier. The trapped hole's energy is taken from its orbital, as calculated in the same structure without that carrier.", "At a charge of −2, its 8 nearest O (at first 2.40 to 2.61 Å away) move by 0.2 to 0.4 Å outwards. At a charge of 0, one O atom nearby moves 1.9 Å, and then has 1 Se at 1.61 Å. At a charge of +2, one O atom nearby moves 2.3 Å, and then has 1 Se at 1.62 Å, while one other O atom moves 1.6 Å, and two O have formed a bond of 1.46 Å.", "At a charge of +2, HSE06 leaves a force of 0.9 eV/Å, net of any in the perfect cell, on an atom, so that state might gain up to some tenths of an eV by relaxing. With self-interaction taken out, the study in r²SCAN traps a hole 2.00 eV from the valence-band top, at a charge of −1. Methods can differ by half an eV or more on such a carrier, even on one structure.", "At a charge of +2 at least one starting structure didn't settle, or rearranged the whole cell, and is left out. At a charge of 0 or above, the vacancy's holes can bond the anions around it in many ways. So further starting structures brought those anions together, or moved one towards the empty site. The most promising new structures, if any, were also relaxed in r²SCAN, and count where it finds them clearly lower. A still lower one isn't ruled out.", "HSE06 often makes so wide a gap too narrow, by a few tenths of an eV or, in the widest, by over 2 eV, so levels may lie further from one edge or both than is given, and one just inside the true gap may be missed."]}, "run_times": {"this_property": ["Our DFT code, r²SCAN single point (26 atoms, 24 k-points): 18 s on 4 vCPUs (AMD EPYC).", "Our DFT code, HSE06 single point with band energies (26 atoms, 18 k-points, bands at 2 k-points): 3.3 min on 16 vCPUs (AMD EPYC).", "Our DFT code, r²SCAN single point with band energies (26 atoms, 64 k-points, bands at 4 k-points): 13 s on 16 vCPUs (AMD EPYC).", "Our DFT code, r²SCAN DFPT Γ-point phonons, permittivity and Born charges with their ground state (26 atoms, 24 k-points, further k-points of its own for the field's response): 90 s on 16 vCPUs (AMD EPYC).", "pydefect, finite-size charge corrections, 47 runs: 2 to 5 s each on 4 vCPUs, summing to 2.0 min.", "Its runs, timed or not, include those on the perfect crystal, and the semilocal search for the defect's structures."]}}